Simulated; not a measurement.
{"formula": "NaYCu2P2", "space_group": "P-3m1", "property": "orbital make-up of the electronic states", "method": {"name": "r²SCAN, with Löwdin's projections of the states", "program": "our DFT code", "known_error": "In our tests on 61 crystals, our DFT code and VASP agreed within 0.05 eV on a centre and 1 point on a share nine times in ten, but another choice of orbitals often changes a share by 10 to 60% of itself, and typically moves a centre by 0.1 eV, or by 0.3 for an early metal's d and 0.7 for a metal's p."}, "notes": ["Our DFT code projects the states on free atoms' orbitals, made orthogonal by Löwdin's method, and our own script averages over energy, so counts and shares are approximate.", "A shell's centre is the mean energy of the middle 80% of its filled states, over all its element's atoms, and its marks are the means around their 10% and 90% points. Its count includes its share of the bonds, so a formally empty shell has one too.", "Energies are from the Fermi level, and states are counted down to −12 eV, or −17 for Y 4d and P 3p. A shell may have gaps between its marks, so its centre is a mean and needn't be a level. Weight in a distant band can pull a mark far out, and the centre too.", "Densities of states are of both spins, and are converged to about 5%, except beside narrow peaks and in dips. Those at the Fermi level are averaged over about 0.1 eV, so beside a steep edge they take in its tail.", "The rest of the states lies in shells that aren't named, such as most elements' outer s, or in no orbital, as between the atoms. Most metals' empty p shells aren't projected on, so their neighbours' counts and shares take in part of that weight.", "The d shell of Y is wide enough to take in part of the neighbours' states, so its weight in the filled states and at the Fermi level can be too high."], "values": {"filled_shells": {"Y 4d": {"electrons_per_atom": 2.1, "centre_eV": null, "lower_mark_eV": null, "upper_mark_eV": -1.1}, "Cu 3d": {"electrons_per_atom": 9.7, "centre_eV": -3.55, "lower_mark_eV": -4.7, "upper_mark_eV": -2.2}, "P 3p": {"electrons_per_atom": 4.3, "centre_eV": -3.5, "lower_mark_eV": -5.7, "upper_mark_eV": -1.3}}, "states_at_the_fermi_level_per_eV_per_atom": 0.12, "mean_states_per_eV_per_atom_in_ranges_from_the_fermi_level": {"−1.5 to 0 eV": 0.28, "−0.3 to 0 eV": 0.088, "0 to 0.3 eV": 0.16, "0 to 1.5 eV": 0.21}, "shares_at_the_fermi_level_percent": {"Y 4d": 41, "P 3p": 28, "Cu 3d": 13, "the rest": 18}, "states_at_the_fermi_level_per_eV_per_atom_of_its_element": {"Y 4d": 0.29, "Cu 3d": 0.045, "P 3p": 0.099}}, "structure": {"cell": {"a": 3.967, "c": 7.889}, "sites": [["Na", "1a", 0, 0, 0], ["Y", "1b", 0, 0, 0.5], ["Cu", "2d", "1/3", "2/3", 0.2561], ["P", "2d", "1/3", "2/3", 0.7293]], "relaxed_in": "r²SCAN", "starting_structure": "a calculated one, made by putting other elements into a structure from the Materials Project or the Crystallography Open Database and relaxing it with the learned potential PET-OMat"}, "ground_state": {"method": "r²SCAN", "program": "our DFT code", "energy_above_hull_meV_per_atom": 0, "magnetic_order": "none"}, "notes_on_the_results": {"notes": ["Part of Y 4d lies far down, among the s bands, which pull its lower mark down to −9.5 eV, and can pull its centre too, which comes out at −3.69 eV, so neither is given as a value.", "Within 1.5 eV of the Fermi level the density of states, per eV and atom and averaged over about 0.1 eV, is highest (0.94) at −1.45 eV. Within 1.5 eV of the Fermi level it is lowest (0.061) at −0.35 eV."]}, "run_times": {"this_property": ["Our DFT code, r²SCAN single point with density of states (6 atoms, 500 k-points, 3,249-point k-mesh for the density of states): 6 s on 16 vCPUs (AMD EPYC)."]}}